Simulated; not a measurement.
{"formula": "CaH2P2O7", "space_group": "C2/c", "property": "point defect", "of": {"defect": "interstitial O"}, "method": {"name": "DD-RSH-CAM supercell at one k-point, with the atoms held where r²SCAN left them after a search in PBEsol, and corrected for its size", "program": "VASP 6.6.1, with our DFT code for the band gap and the permittivities, and pydefect 0.10.1 for the correction"}, "notes": ["Charges from +2 to −2 were calculated, in a supercell of 96 atoms whose images lie 10.9 Å apart. There, at one mean-value k-point, away from Γ, VASP relaxed 16 defect structures with PBEsol, and then, with r²SCAN, the best at each charge that the defect held. A relaxation stops, often at its first step in the second functional, once it is predicted to gain under 4 meV more in the first or 8 meV in the second, and that gain is counted. One that runs out of steps may have up to 50 meV left. The size correction (after Kumagai and Oba) uses a static permittivity of 5.0 to 7.0 by axis.", "Each charge's spin was chosen at a k-point that splits degenerate levels, and in PBEsol unless another came close there, so a higher one may be the true one. Only its likeliest places were calculated, so a lower one may have been missed. Only the nearest neighbours are listed, so longer bonds may be left out.", "The remaining notes are on the crystal's structure and ground state.", "The gap in r²SCAN is typically 20 to 30% too narrow, by our tests."], "caution": "Some of these results are doubtful; see the notes after them.", "structure": {"cell": {"a": 7.355, "b": 8.094, "c": 9.81, "beta": 100.97}, "sites": [["Ca", "4a", 0, 0, 0], ["H", "8f", 0.2138, 0.293, 0.1509], ["P", "8f", 0.1643, 0.3849, 0.6907], ["O", "4e", 0, 0.5252, 0.25], ["O", "8f", 0.0918, 0.24, 0.6049], ["O", "8f", 0.1949, 0.1728, 0.174], ["O", "8f", 0.2433, 0.0206, 0.8755]], "relaxed_in": "r²SCAN", "starting_structure": "a calculated one from the Materials Project"}, "values": {"host_band_gap_eV": 10.69, "stable_charges": [2, 1, 0, -1, -2], "transition_levels": [{"charges": "+2/+1", "above_valence_band_eV": 1.99, "below_conduction_band_eV": 8.7}, {"charges": "+1/0", "above_valence_band_eV": 4.47, "below_conduction_band_eV": 6.22}, {"charges": "0/-1", "above_valence_band_eV": 5.05, "below_conduction_band_eV": 5.64}, {"charges": "-1/-2", "above_valence_band_eV": 5.07, "below_conduction_band_eV": 5.62}]}, "ground_state": {"method": "r²SCAN", "program": "our DFT code", "energy_above_hull_meV_per_atom": 0, "magnetic_order": "none"}, "notes_on_the_results": {"notes": ["VASP then ran DD-RSH-CAM on five of the defect's structures and on the perfect cell, with the atoms held. Those are the states that were stable in r²SCAN or might become so, and the hybrid hasn't tested any other charge. The valence-band top is the perfect cell's highest level, moved by r²SCAN's step from its k-point to the true top, and the gap of 10.7 eV is DD-RSH-CAM's by our DFT code. DD-RSH-CAM's share of exact exchange falls from 100% at short range to 42% at long range, which is the inverse of the crystal's electronic permittivity, and is half way between at 0.3 Å.", "As the Fermi level rises through the gap, the defect's charge goes from +2 to +1, then 0, then −1, then −2. (+2/+1) lies 1.99 eV above the valence-band top and 8.70 eV below the conduction-band bottom. (+1/0) lies 4.47 eV above the valence-band top and 6.22 eV below the conduction-band bottom. (0/−1) lies 5.05 eV above the valence-band top and 5.64 eV below the conduction-band bottom. (−1/−2) lies 5.07 eV above the valence-band top and 5.62 eV below the conduction-band bottom.", "Counting from the valence-band top, the study from r²SCAN's energies, in HSE06's gap of 7.7 eV, has (+2/+1) at 0.45 eV; (+1/0) at 2.19 eV; (0/−1) at 2.89 eV; (−1/−2) at 3.08 eV. That puts (+2/+1) 7.25 eV, (+1/0) 5.51 eV, (0/−1) 4.81 eV and (−1/−2) 4.62 eV below HSE06's conduction-band bottom.", "At a charge of −2, it has 1 P at 1.49 Å, and one H atom has moved 0.9 Å towards it. At a charge of −1, with one unpaired electron and 70% of the atoms' spin on one O, it has 1 P at 1.62 Å. At a charge of 0, it has 1 O at 1.55 Å and 1 P at 1.76 Å. At a charge of +1, with one unpaired electron and 82% of the atoms' spin on one O, it has 1 O at 1.36 Å. At a charge of +2, it has 2 O at 1.44 to 1.48 Å.", "At a charge of 0, DD-RSH-CAM leaves a force of 2.2 eV/Å, net of any in the perfect cell, on an atom, so that state might gain up to some tenths of an eV by relaxing.", "The charge −1 is stable by only 0.01 eV, which is within this method's error, so it may not be stable at all. In the study in r²SCAN, the last hole at a charge of +2 is bound hardly more deeply, if at all, than one that traps itself in the perfect crystal, which gains 1.43 eV with its self-interaction avoided. So it may belong or pass to the host, and that charge may not be stable. In our tests on nine oxides of Zn, Cd or main-group metals, DD-RSH-CAM's gap was always wider than the measured one, by 0.7 eV on average. So this gap may be too wide, and levels may lie nearer one edge or both than is given."], "on_the_method": {"known_error": "This sort of defect wasn't checked systematically, but donors' levels deeper than 0.1 eV were 0.4 eV from measured ones on average, and anion vacancies' 0.2 eV."}}, "run_times": {"this_property": ["Our DFT code, r²SCAN DFPT permittivity and Born charges with their ground state (24 atoms, 30 k-points, further k-points of its own for the field's response): 14 s on 16 vCPUs (AMD EPYC).", "Our DFT code, RPA@r²SCAN dielectric matrix at one q-point with its ground state (24 atoms, 3 k-points, 1,196 empty bands, 150 eV screening cutoff): 40 s on 16 vCPUs (Intel Xeon).", "Our DFT code, DD-RSH-CAM single point (24 atoms, 18 k-points): 48 s on 16 vCPUs (Intel Xeon).", "Our DFT code, DD-RSH-CAM's screened stand-in single point with band energies (24 atoms, 18 k-points, bands at 1 k-point): 74 s on 16 vCPUs (Intel Xeon).", "Our DFT code, r²SCAN single point (24 atoms, 30 k-points): 14 s on 4 vCPUs (AMD EPYC).", "Our DFT code, HSE06 single point with band energies (24 atoms, 18 k-points, bands at 1 k-point): 42 s on 16 vCPUs (AMD EPYC).", "Our DFT code, r²SCAN single point with band energies (24 atoms, 75 k-points, bands at 4 k-points): 4 s on 16 vCPUs (AMD EPYC).", "Our DFT code, r²SCAN DFPT Γ-point phonons, permittivity and Born charges with their ground state (24 atoms, 30 k-points, further k-points of its own for the field's response): 35 s on 16 vCPUs (AMD EPYC).", "pydefect, finite-size charge corrections, 19 runs: 2 to 3 s each on 4 vCPUs, summing to 42 s.", "Its runs, timed or not, include those on the perfect crystal, and the semilocal search for the defect's structures."]}}